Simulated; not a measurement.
{"material": "amorphous Al₄₁Ta₃₂La₂₇ oxide", "family": "amorphous high-κ oxides", "design": {"base": "Al", "second": "Ta", "second_percent": 32, "third": "La", "third_percent": 27, "fourth": null, "fourth_percent": 0, "nitrogen": 0}, "nominal_atomic_percent": {"Al": 14.54, "La": 9.57, "O": 64.54, "Ta": 11.35}, "method": "One cell of this glass, which learned potentials quenched from the melt and DFT then relaxed. One cell's values scatter about the glass's. Springs kept the hot anions from pairing. So fast a quench leaves more disorder than a real glass has, and the composition may really crystallise or unmix. VASP then calculated the cells in r²SCAN+rVV10 at one k-point, without spin. A cell counts as relaxed if no force is over 0.15 eV/Å. A learned potential proposes how the ions follow a strain or a field, and directions in which it slides are pinned. That can leave one cell's modulus a fifth too high. The moduli are Voigt's averages, an upper bound. Neighbours are counted within 1.32 times the cation's usual distance to its three nearest anions, and their means are over the cations. The mean bond length averages each kind of bond's median. The formation energy is from the elements' crystals and molecules, whose runs had their own cutoff and k-meshes, with no correction. The electrons' responses are plain r²SCAN's. The spectrum is of independent electrons on a finer mesh, with the empty bands raised by HSE06's shift. Tauc's line is fitted where α is 30,000 to 200,000 per cm, and no gap is given where it ends well below the cells' lowest transitions. The index is at 633 nm, from ε∞ in a finite field, with that spectrum's dispersion.", "check_against_measurements": {"summary": "Against measurements on dense films and bulk glasses of oxides and oxynitrides, this method's mean error, and its root-mean-square error in a change, were: density 1% low and 5% (45 cases); Young's modulus 18% low and 21% (29 cases); index 1% high and 3% (34 cases); dielectric constant κ 3% low and 37% (76 cases); Tauc gap 13% low and 23% (31 cases, and 1 with no value). Over amorphous materials of all sorts, they were 1% high and 2% for 50 bond lengths, and 1% high and 13% for 53 coordination numbers. No formation energy or thermal conductivity was compared.", "properties": {"density": {"bar": "met", "least_change_taken_as_resolved": "12%"}, "Young's modulus": {"bar": "missed, with an error in a change of 21% (23% among films), against a bar of 11% and 64% for predicting no change", "least_change_taken_as_resolved": "26%"}, "refractive index": {"bar": "missed, with an error in a change of 4.1% among films, against a bar of 3.5% and 19% for predicting no change", "least_change_taken_as_resolved": "7%"}, "dielectric constant κ": {"bar": "missed, with an error in a change of 37% (45% among films), against a bar of 15% and 90% for predicting no change", "least_change_taken_as_resolved": "57%"}, "Tauc gap": {"bar": "missed, with an error in a change of 23%, against a bar of 9% and 39% for predicting no change", "least_change_taken_as_resolved": "26%"}, "mean bond length": {"bar": "missed, with an error in a change of 2.7% among films, against a bar of 2% and 22% for predicting no change", "least_change_taken_as_resolved": "4%"}, "mean coordination number": {"bar": "missed, with an error in a change of 13% (15% among films), against a bar of 10% and 69% for predicting no change", "least_change_taken_as_resolved": "17%"}}}, "atoms_in_the_cell": {"Al": 15, "La": 10, "O": 65, "Ta": 11}, "density_g_per_cm3": 5.826, "youngs_modulus_gpa": 100.208, "mean_coordination": 5.667, "mean_bond_length_angstrom": 2.112, "formation_energy_ev_per_atom": -3.34, "bulk_modulus_gpa": 85.324, "shear_modulus_gpa": 38.416, "failures": [], "structure_from_the_learned_potential": {"cubic_cell_side_angstrom": 11.098, "positions_angstrom": {"Al": [[7.564, 11.025, 9.007], [4.129, 1.116, 5.668], [5.213, 1.594, 8.318], [8.163, 2.777, 8.234], [11.048, 8.712, 1.961], [11.01, 6.604, 7.145], [6.681, 1.853, 0.036], [1.265, 6.373, 3.342], [2.485, 10.536, 2.142], [4.162, 5.954, 4.2], [4.993, 7.019, 6.602], [6.97, 8.388, 10.837], [2.639, 10.806, 7.859], [2.633, 7.715, 8.554], [5.117, 8.85, 3.998]], "La": [[6.25, 3.468, 5.668], [2.75, 4.545, 7.3], [9.804, 0.554, 1.38], [2.515, 2.155, 10.712], [9.963, 8.818, 9.941], [7.696, 5.486, 1.492], [7.942, 6.011, 8.437], [2.106, 8.932, 5.141], [4.089, 7.657, 1.169], [9.948, 3.761, 5.459]], "O": [[7.913, 1.509, 9.762], [3.113, 9.375, 8.734], [0.023, 5.173, 3.449], [0.91, 10.969, 7.615], [6.076, 10.159, 3.094], [2.103, 6.275, 1.742], [5.029, 7.165, 3.273], [5.57, 0.319, 0.069], [1.345, 7.655, 7.313], [3.303, 2.058, 4.442], [9.612, 6.606, 5.887], [8.684, 7.373, 3.237], [10.417, 2.588, 0.45], [5.829, 10.959, 8.575], [6.718, 2.112, 7.536], [2.388, 7.122, 10.223], [10.809, 2.055, 3.026], [0.569, 7.986, 3.414], [6.739, 8.283, 1.459], [1.242, 4.108, 0.442], [9.38, 9.244, 1.565], [2.722, 1.21, 1.91], [5.319, 8.583, 10.256], [5.372, 5.92, 0.305], [10.258, 5.213, 0.559], [9.954, 7.234, 8.392], [5.932, 4.851, 8.743], [0.824, 10.159, 1.59], [6.999, 8.53, 4.561], [3.328, 4.133, 9.474], [9.64, 2.1, 7.481], [9.108, 10.654, 8.131], [4.427, 8.347, 5.579], [8.504, 10.801, 3.427], [9.104, 3.941, 2.472], [8.168, 4.154, 6.917], [7.865, 2.281, 4.345], [3.48, 0.707, 9.058], [0.094, 7.637, 0.54], [8.046, 7.062, 10.544], [4.199, 2.321, 6.99], [3.244, 10.855, 6.25], [0.759, 2.292, 5.614], [1.816, 3.392, 2.921], [0.553, 2.458, 9.154], [3.921, 3.523, 0.828], [7.561, 1.249, 1.53], [7.826, 9.754, 10.201], [8.958, 3.98, 9.393], [5.416, 1.987, 2.655], [3.485, 9.348, 3.143], [4.676, 5.44, 5.815], [10.725, 0.08, 10.179], [6.779, 6.989, 6.599], [4.503, 4.46, 3.389], [0.483, 4.994, 6.723], [5.29, 2.391, 9.903], [3.877, 6.719, 7.901], [3.32, 10.002, 0.49], [1.534, 10.969, 3.93], [7.435, 5.259, 4.34], [0.575, 5.342, 9.422], [2.509, 6.442, 4.525], [5.729, 0.943, 5.034], [6.712, 3.672, 0.315]], "Ta": [[5.116, 4.364, 10.321], [1.388, 1.732, 4.009], [3.808, 2.927, 2.589], [10.676, 3.823, 10.094], [6.901, 0.976, 3.43], [7.804, 9.102, 2.828], [10.892, 3.842, 2.066], [1.107, 6.101, 0.079], [10.586, 0.74, 8.425], [7.976, 6.858, 5.001], [4.523, 10.319, 10.149]]}}, "structure_relaxed_by_dft": {"cubic_cell_side_angstrom": 11.12, "positions_angstrom": {"Al": [[7.591, 11.039, 9.039], [4.131, 1.135, 5.677], [5.22, 1.607, 8.34], [8.191, 2.782, 8.254], [11.056, 8.739, 1.957], [11.04, 6.617, 7.18], [6.684, 1.853, 0.039], [1.249, 6.397, 3.34], [2.474, 10.56, 2.134], [4.138, 5.968, 4.213], [4.994, 7.033, 6.63], [6.972, 8.404, 10.878], [2.653, 10.83, 7.865], [2.647, 7.743, 8.575], [5.115, 8.856, 3.997]], "La": [[6.253, 3.5, 5.701], [2.705, 4.569, 7.321], [9.791, 0.575, 1.356], [2.54, 2.155, 10.727], [9.97, 8.847, 9.98], [7.724, 5.478, 1.48], [7.992, 6.027, 8.446], [2.107, 8.947, 5.144], [4.08, 7.677, 1.158], [9.946, 3.716, 5.44]], "O": [[7.928, 1.51, 9.792], [3.146, 9.401, 8.735], [0.018, 5.184, 3.422], [0.92, 10.934, 7.632], [6.089, 10.195, 3.141], [2.098, 6.302, 1.743], [4.99, 7.176, 3.268], [5.584, 0.319, 0.078], [1.361, 7.667, 7.323], [3.293, 2.06, 4.449], [9.616, 6.686, 5.985], [8.75, 7.449, 3.304], [10.526, 2.573, 0.433], [5.853, 10.994, 8.602], [6.721, 2.153, 7.571], [2.372, 7.176, 10.243], [10.829, 2.051, 3.03], [0.574, 8.02, 3.41], [6.743, 8.31, 1.482], [1.27, 4.126, 0.439], [9.386, 9.269, 1.561], [2.734, 1.217, 1.913], [5.327, 8.606, 10.288], [5.361, 5.928, 0.326], [10.31, 5.212, 0.515], [10.049, 7.187, 8.511], [5.996, 4.876, 8.787], [0.813, 10.181, 1.569], [6.962, 8.51, 4.547], [3.364, 4.124, 9.482], [9.642, 2.077, 7.487], [9.123, 10.653, 8.156], [4.418, 8.347, 5.583], [8.52, 10.842, 3.441], [9.137, 3.925, 2.421], [8.198, 4.158, 6.93], [7.884, 2.307, 4.373], [3.492, 0.722, 9.06], [0.068, 7.64, 0.555], [8.036, 7.071, 10.565], [4.205, 2.333, 7.005], [3.26, 10.882, 6.253], [0.739, 2.271, 5.624], [1.799, 3.383, 2.914], [0.569, 2.43, 9.14], [3.936, 3.524, 0.83], [7.564, 1.257, 1.538], [7.83, 9.775, 10.246], [9.011, 3.977, 9.395], [5.44, 2.014, 2.667], [3.496, 9.38, 3.127], [4.67, 5.465, 5.827], [10.719, 0.096, 10.193], [6.779, 7.007, 6.631], [4.46, 4.461, 3.422], [0.458, 5.003, 6.725], [5.302, 2.394, 9.933], [3.884, 6.731, 7.933], [3.308, 10.048, 0.472], [1.545, 10.974, 3.91], [7.474, 5.285, 4.352], [0.679, 5.296, 9.417], [2.484, 6.45, 4.541], [5.733, 0.986, 5.037], [6.731, 3.677, 0.321]], "Ta": [[5.138, 4.372, 10.346], [1.382, 1.718, 4.011], [3.811, 2.922, 2.595], [10.741, 3.824, 10.086], [6.918, 0.992, 3.455], [7.819, 9.132, 2.842], [10.948, 3.828, 2.046], [1.108, 6.118, 0.078], [10.619, 0.727, 8.422], [7.998, 6.89, 5.038], [4.535, 10.345, 10.162]]}}, "run_times": ["melt and quench on the learned potential PET-MAD-S 1.6 (with VASP's single points, to correct its pressure), 6 runs (96 to 102 atoms): 5,962 to 8,326 s each on 4 vCPUs (AMD EPYC).", "r²SCAN+rVV10 relaxation in VASP, 6 runs (96 to 102 atoms): 887 to 4,348 s each on 16 vCPUs (AMD EPYC, Intel Xeon).", "r²SCAN response to a field in VASP, 4 runs (101 to 102 atoms): 1,595 to 3,829 s each on 16 vCPUs (AMD EPYC, Intel Xeon).", "r²SCAN+rVV10 force constants in VASP, 4 runs (101 to 102 atoms): 708 to 1,120 s each on 16 vCPUs (AMD EPYC, Intel Xeon).", "r²SCAN+rVV10 elastic constants in VASP, 5 runs (96 to 102 atoms): 1,225 to 3,879 s each on 16 vCPUs (AMD EPYC).", "HSE06 levels in VASP, 4 runs (101 to 102 atoms): 298 to 463 s each on 16 vCPUs (AMD EPYC, Intel Xeon).", "r²SCAN optical spectrum in VASP, 4 runs (101 to 102 atoms): 923 to 1,079 s each on 16 vCPUs (AMD EPYC).", "r²SCAN+rVV10 elastic constants in VASP, with no result: 2,483 s on 16 vCPUs (AMD EPYC)."]}